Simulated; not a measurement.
{"formula": "VPd3Au2", "space_group": "Cmmm", "property": "altermagnetism and spin splitting", "method": {"name": "r²SCAN", "program": "dft", "known_error": "Its classing of a given order agreed with a second analysis for all 137 antiferromagnets in our tests, so it is as sure as the calculated order and structure."}, "notes": ["In the calculated order, spins are opposed in half of the V–V pairs at 2.84 Å and in all at 4.00 Å. The real crystal's pattern can be another.", "The values leave out spin–orbit coupling.", "The remaining notes are on the crystal's structure and ground state.", "A non-collinear magnetic order, of which none was calculated, may be lower.", "r²SCAN can give a metal moments that are too large, or that the real one lacks, and can choose the wrong order."], "structure": {"cell": {"a": 3.994, "b": 12.037, "c": 7.788}, "sites": [["V", "4i", 0, 0.1661, 0], ["Pd", "4k", 0, 0, 0.2424], ["Pd", "8n", 0, 0.3301, 0.2309], ["Au", "2b", 0.5, 0, 0], ["Au", "2c", 0.5, 0, 0.5], ["Au", "4j", 0, 0.1682, 0.5]], "relaxed_in": "r²SCAN", "starting_structure": "a calculated one from the Alexandria database"}, "values": {"is_altermagnet": false, "largest_spin_moment_within_a_sphere_μB": 1.78}, "ground_state": {"method": "r²SCAN", "program": "dft", "energy_above_hull_meV_per_atom": 0, "magnetic_order": "antiferromagnetic"}, "notes_on_the_results": {"notes": ["It isn't an altermagnet, since a translation takes one spin's atoms to the other's, which makes the two spins' bands the same at every k-point. None of the orders that were searched is one."]}}